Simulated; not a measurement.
{"formula": "Sr3Ni2Cu2P4", "space_group": "P-3m1", "property": "relaxed structure and formation energy", "method": {"name": "r²SCAN", "program": "dft", "known_error": "On compounds other than oxides and halides in our tests, it missed measured formation enthalpies by 0.06 eV per atom and volumes by 1.6% on average. Its competing phases and elements may have used any of our builds. Put on one zero, their energies agreed within 0.13 meV per atom in nine of ten, but about one magnetic run in fifty ended in another state."}, "notes": ["A learned potential took the relaxation's first steps, and DFT finished it. No distortion of lower symmetry was looked for, except any that an order of spins or orbitals brings, so the crystal may be unstable against one.", "The hull is built from a list of measured and predicted phases of these elements, in the same method. Most of those were relaxed by a learned potential and then loosely by DFT, which in a few left the potential's cell as it was.", "In our tests the cohesive energies of 22 transition metals missed by 0.4 eV per atom on average, and a compound carries its elements' errors in proportion.", "The states at the Fermi level are averaged over about 0.1 eV.", "A label such as Sr1 counts that element's sites, in the structure's order.", "Our list of phases has no other structure of this formula, so none was compared."], "structure": {"cell": {"a": 3.963, "c": 15.524}, "sites": [["Sr", "1a", 0, 0, 0], ["Sr", "2c", 0, 0, 0.285], ["Ni", "2d", "1/3", "2/3", 0.4479], ["Cu", "2d", "1/3", "2/3", 0.8572], ["P", "2d", "1/3", "2/3", 0.1404], ["P", "2d", "1/3", "2/3", 0.5866]], "relaxed_in": "r²SCAN", "before_relaxation": {"source": "a calculated one from the Alexandria database", "space_group": "P-3m1", "cell": {"a": 3.988, "c": 15.579}, "sites": [["Sr", "1a", 0, 0, 0], ["Sr", "2c", 0, 0, 0.2857], ["Ni", "2d", "1/3", "2/3", 0.4475], ["Cu", "2d", "1/3", "2/3", 0.8569], ["P", "2d", "1/3", "2/3", 0.1404], ["P", "2d", "1/3", "2/3", 0.5871]]}}, "values": {"formation_energy_eV_per_atom": -0.86, "energy_above_hull_meV_per_atom": 59, "cohesive_energy_eV_per_atom": 4.13, "band_gap_eV": 0.0, "states_at_fermi_level_per_eV_per_atom": 0.33, "unenhanced_sommerfeld_coefficient_mJ_per_K2_per_mol_of_atoms": 0.77, "density_g_per_cm3": 4.97, "volume_Å3_per_atom": 19.19, "magnetic_order": "none", "dimensions_of_bonding": 3, "is_polar": false, "nearest_neighbours_Å": {"Ni–P": 2.15, "Cu–P": 2.29, "Sr–P": 3.03}, "neighbours": {"Sr1": "6 P at 3.16 Å [SrP₆ octahedron, angles 78 to 102°]", "Sr2": "6 P (3 at 3.03 and 3 at 3.21 Å) and 3 Cu at 3.18 Å [SrP₆ octahedron, angles 76 to 101°]", "Ni": "4 P (1 at 2.15 and 3 at 2.35 Å) [NiP₄, with angles of 103 and 115°]", "Cu": "3 P at 2.29 Å [CuP₃ trigonal plane]", "P1": "3 Cu at 2.29 Å and 6 Sr (3 at 3.16 and 3 at 3.21 Å)", "P2": "4 Ni (1 at 2.15 and 3 at 2.35 Å) and 3 Sr at 3.03 Å"}, "shortest_distances_of_other_pairs_Å": {"Ni–Ni": 2.8, "Sr–Ni": 3.41, "Sr–Sr": 3.96, "Cu–Cu": 3.96}, "lowest_mixture_of_other_formulas": [{"formula": "SrCuP", "space_group": "P6_3/mmc", "share_of_atoms": 0.545, "formation_energy_eV_per_atom": -0.958, "structure_is_from": "the Materials Project"}, {"formula": "SrNi5P3", "space_group": "Cmcm", "share_of_atoms": 0.327, "formation_energy_eV_per_atom": -0.764, "structure_is_from": "the Materials Project"}, {"formula": "Sr3P4", "space_group": "Fdd2", "share_of_atoms": 0.127, "formation_energy_eV_per_atom": -1.147, "structure_is_from": "the Materials Project"}], "energy_above_that_mixture_meV_per_atom": 59}, "notes_on_the_results": {"notes": ["Through its 6 P, Sr1 shares faces with 2 Sr, edges with 6 Sr and 6 Cu, and corners with 12 Sr (Sr–P–Sr 138°) and 6 Cu. Through its 6 P, Sr2 shares a face with 1 Sr, edges with 6 Sr, 3 Ni and 3 Cu, and corners with 6 Sr (Sr–P–Sr 138°), 6 Ni and 3 Cu. Through its 4 P, Ni shares edges with 3 Sr and 3 Ni, and corners with 6 Sr and 6 Ni (Ni–P–Ni 115°). Through its 3 P, Cu shares edges with 6 Sr, and corners with 6 Sr and 6 Cu (Cu–P–Cu 120°).", "The formation energy is relative to fcc Sr (ferromagnetic in r²SCAN, unlike the real metal; the moments lower that metal by about 8 meV per Sr atom), ferromagnetic fcc Ni, fcc Cu and black P (measured enthalpies usually start from red P or else from white P, which lies higher).", "No lower state came from starting with parallel or opposed spins."]}, "run_times": {"relaxation_and_ground_state": ["The learned potential PET-OMat, first guess at the structure, which DFT may not use (11 atoms): 9 s on 4 vCPUs (AMD EPYC).", "r²SCAN single point, 9 runs (11 atoms): from 10 s (300 k-points, light settings) to 27 s (225 k-points, spin-polarised, light settings) on 4 vCPUs (AMD EPYC), summing to 2.5 min.", "r²SCAN single point, 3 runs (22 atoms, spin-polarised, light settings): from 16 s to 34 s (both of those: 144 k-points) on 16 vCPUs (AMD EPYC), summing to 77 s.", "r²SCAN relaxation, 2 runs (11 atoms): 8 s (225 k-points, 4 steps) and 13 s (588 k-points, 3 steps) on 16 vCPUs (AMD EPYC).", "r²SCAN single point with band energies (11 atoms, 300 k-points, bands at 178 k-points): 12 s on 16 vCPUs (AMD EPYC).", "Together these used 40 vCPU-minutes."]}}